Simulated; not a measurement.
{"formula": "K3Cr3TiO8", "space_group": "R-3m", "property": "relaxed structure and formation energy", "method": {"name": "r²SCAN+U (U = 1 eV on Cr and 1.4 eV on Ti)", "program": "dft", "known_error": "On oxides and halides with a U in our tests, it missed measured formation enthalpies by 0.03 eV per atom and volumes by 1% on average. Its competing phases and elements may have used any of our builds. Put on one zero, their energies agreed within 0.13 meV per atom in nine of ten, but about one magnetic run in fifty ended in another state."}, "notes": ["A learned potential took the relaxation's first steps, and DFT finished it. No distortion of lower symmetry was looked for, except any that an order of spins or orbitals brings, so the crystal may be unstable against one.", "The hull is built from a list of measured and predicted phases of these elements, in the same method. Most of those were relaxed by a learned potential and then loosely by DFT, which in a few left the potential's cell as it was.", "The energies of the metals with a U, and of O₂, F₂ and Cl₂, each have a shift that is fitted to measured formation enthalpies.", "A label such as O1 counts that element's sites, in the structure's order.", "The formation energy is relative to bcc K, Cr's fitted energy, Ti's fitted energy and O₂'s fitted energy.", "Our list of phases has no other structure of this formula, so none was compared.", "Its gap is called direct or indirect in the zone of the magnetic cell, which is twice as large as the crystal's primitive cell and folds its bands.", "In our tests on oxides, the gap in r²SCAN with a U missed measured ones by 0.5 eV on average, and was about as often too wide as too narrow.", "r²SCAN+U can choose the wrong magnetic order, or give one to a crystal that really has none."], "caution": "Some of these results are doubtful; see the notes after them.", "values": {"formation_energy_eV_per_atom": -2.415, "energy_above_hull_meV_per_atom": 20, "band_gap_eV": 2.58, "gap_is_direct": false, "least_direct_gap_eV": 2.74, "density_g_per_cm3": 3.92, "volume_Å3_per_atom": 12.7, "magnetic_order": "antiferromagnetic", "kind_of_order_is_decided_in_this_method": true, "net_moment_μB_per_formula_unit": 0.0, "dimensions_of_bonding": 3, "is_polar": false, "nearest_neighbours_Å": {"Ti–O": 1.98, "Cr–O": 2.01, "K–O": 2.66}, "neighbours": {"K": "6 O (4 at 2.66 and 2 at 2.67 Å)", "Cr": "6 O (2 at 2.01 and 4 at 2.03 Å) [CrO₆ octahedron, angles 82 to 98°]", "Ti": "6 O at 1.98 Å [TiO₆ octahedron, angles 84 to 96°]", "O1": "3 Cr at 2.01 Å and 3 K at 2.67 Å", "O2": "1 Ti at 1.98 Å, 2 Cr at 2.03 Å and 2 K at 2.66 Å"}, "shortest_distances_of_other_pairs_Å": {"K–K": 3.0, "Cr–Cr": 3.0, "Cr–Ti": 3.0, "K–Cr": 3.52, "K–Ti": 3.52}, "lowest_mixture_of_other_formulas": [{"formula": "KCr3O5", "space_group": "C2/m", "share_of_atoms": 0.6, "formation_energy_eV_per_atom": -2.288, "structure_is_by_analogy": true}, {"formula": "K2TiO3", "space_group": "Cmcm", "share_of_atoms": 0.4, "formation_energy_eV_per_atom": -2.654, "structure_is_from": "the Materials Project"}], "energy_above_that_mixture_meV_per_atom": 20}, "structure": {"cell": {"a": 5.993, "c": 18.368}, "sites": [["K", "9d", 0.5, 0, 0.5], ["Cr", "9e", 0.5, 0, 0], ["Ti", "3a", 0, 0, 0], ["O", "6c", 0, 0, 0.2777], ["O", "18h", 0.1631, 0.8369, 0.0558]], "relaxed_in": "r²SCAN+U (U = 1 eV on Cr and 1.4 eV on Ti)", "before_relaxation": {"source": "a calculated one from the Alexandria database", "space_group": "R-3m", "cell": {"a": 6.109, "c": 18.53}, "sites": [["K", "9d", 0.5, 0, 0.5], ["Cr", "9e", 0.5, 0, 0], ["Ti", "3a", 0, 0, 0], ["O", "6c", 0, 0, 0.2779], ["O", "18h", 0.162, 0.838, 0.0558]]}}, "notes_on_the_results": {"notes": ["Through its 6 O, Cr shares edges with 4 Cr and 2 Ti. Through its 6 O, Ti shares edges with 6 Cr. That count leaves out K.", "In its magnetic order, a distortion shifts atoms by up to 0.01 Å, which is averaged out in the structure that is given.", "Occupations of the d shells' natural orbitals, out of 1 for each spin, with U = 1 eV on Cr and 1.4 eV on Ti: Cr, majority 0.98 × 3, 0.31 × 2 and minority 0.24 × 2, 0.09 × 3; Ti, 0.31 × 2, 0.17, 0.16 × 2 in both spins."]}, "run_times": {"relaxation_and_ground_state": ["The learned potential PET-OMat, first guess at the structure, which DFT may not use (15 atoms): 10 s on 4 vCPUs (AMD EPYC).", "r²SCAN+U single point, 6 runs: from 11 s (15 atoms, 4×4×4 k-mesh, light settings) to 35 s (30 atoms, 32 k-points, spin-polarised, light settings) on 4 vCPUs (Intel Xeon), summing to 1.9 min.", "r²SCAN+U single point, 5 runs (30 atoms, spin-polarised): from 16 s (32 k-points, light settings) to 65 s (100 k-points) on 16 vCPUs, summing to 2.8 min.", "r²SCAN+U relaxation, 3 runs (spin-polarised): from 9 s (15 atoms, 4×4×4 k-mesh, 6 steps) to 60 s (30 atoms, 24 k-points, 6 steps) on 16 vCPUs (Intel Xeon), summing to 87 s.", "r²SCAN+U single point with band energies, 2 runs (30 atoms, 100 k-points, spin-polarised): 62 s (bands at 41 k-points) and 2.5 min (bands at 85 k-points) on 16 vCPUs (Intel Xeon).", "Together these used 2.2 vCPU-hours."]}}